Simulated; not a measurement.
{"series": "Si on Al in AlN", "what_changes": "the dopant's concentration, and with it the shape of its ordered array", "about": "These values are gathered from the members' own records, and the series may have further members that aren't given here. A pair of members is compared in the methods that have both. The methods disagree on it if two put it in opposite orders, each by more than any stated margin, and it's otherwise too close to tell if one is within that margin. Signs are counted likewise. A percentage is null where the mean size is within the margin. Agreement between methods doesn't show that they're right.", "quantities": [{"quantity": "free electrons for each dopant, with holes negative", "methods_and_checks": ["Plane-wave PAW calculations in VASP 6.6.1 (our patched build) of ordered supercells with the undoped lattice, on r²SCAN's structures (with rVV10 in a layered host), with no spin–orbit coupling. Our own script unfolds their bands onto the host's."], "members": [{"member": "1.39% of the Al sites (6.7×10²⁰ cm⁻³)", "note": "It lowers its site's symmetry to the point group m. Another site or form lies close, and the other methods might prefer it. In r²SCAN, TASK and LAK it has a moment. In r²SCAN, TASK and LAK other states lie between the host's edges, so the cell's own gap is narrower.", "r²SCAN": 0.0, "TASK": 0.0, "LAK": 0.0}, {"member": "2.78% of the Al sites (1.3×10²¹ cm⁻³)", "note": "It lowers its site's symmetry to the point group m. Another site or form lies close, and the other methods might prefer it. In HSE06, r²SCAN, TASK and LAK it has a moment. In r²SCAN a band edge isn't well defined. In HSE06, TASK and LAK other states lie between the host's edges, so the cell's own gap is narrower.", "HSE06": 0.0, "r²SCAN": 0.0, "TASK": 0.0, "LAK": 0.0}, {"member": "6.25% of the Al sites (3.0×10²¹ cm⁻³)", "note": "Another site or form lies close, and the other methods might prefer it. In HSE06, r²SCAN, TASK and LAK its carriers are neither clearly free nor clearly bound. In HSE06, r²SCAN, TASK and LAK a band edge isn't well defined."}], "agreement": {"margin": 0.15, "all methods": {"on_each_member's_sign": {"agree": 0, "disagree": 0, "too_close_to_tell": 2}, "on_each_pair's_order": {"agree": 0, "disagree": 0, "too_close_to_tell": 1}}, "TASK against r²SCAN": {"on_each_member's_sign": {"agree": 0, "disagree": 0, "too_close_to_tell": 2}, "on_each_pair's_order": {"agree": 0, "disagree": 0, "too_close_to_tell": 1}, "mean_difference": 0.0, "mean_absolute_difference_as_percent_of_the_mean_size": null, "mean_absolute_difference_in_changes_between_members_as_percent_of_their_mean_size": null}, "LAK against r²SCAN": {"on_each_member's_sign": {"agree": 0, "disagree": 0, "too_close_to_tell": 2}, "on_each_pair's_order": {"agree": 0, "disagree": 0, "too_close_to_tell": 1}, "mean_difference": 0.0, "mean_absolute_difference_as_percent_of_the_mean_size": null, "mean_absolute_difference_in_changes_between_members_as_percent_of_their_mean_size": null}}}, {"quantity": "the gap between the cell's own filled and empty bands, at the undoped lattice, in eV", "methods_and_checks": ["Plane-wave PAW calculations in VASP 6.6.1 (our patched build) of ordered supercells with the undoped lattice, on r²SCAN's structures (with rVV10 in a layered host), with no spin–orbit coupling. Our own script unfolds their bands onto the host's. It's over the k-points that were run, and counts the dopant's own bands. It's negative where they overlap, and isn't given where the carriers are clearly free or a band is partly filled."], "members": [{"member": "1.39% of the Al sites (6.7×10²⁰ cm⁻³)", "note": "It lowers its site's symmetry to the point group m. Another site or form lies close, and the other methods might prefer it. In r²SCAN, TASK and LAK it has a moment. In r²SCAN, TASK and LAK other states lie between the host's edges, so the cell's own gap is narrower.", "r²SCAN": 0.678, "TASK": 1.219, "LAK": 1.063}, {"member": "2.78% of the Al sites (1.3×10²¹ cm⁻³)", "note": "It lowers its site's symmetry to the point group m. Another site or form lies close, and the other methods might prefer it. In HSE06, r²SCAN, TASK and LAK it has a moment. In r²SCAN a band edge isn't well defined. In HSE06, TASK and LAK other states lie between the host's edges, so the cell's own gap is narrower.", "HSE06": 0.908, "r²SCAN": 0.506, "TASK": 1.042, "LAK": 0.889}, {"member": "6.25% of the Al sites (3.0×10²¹ cm⁻³)", "note": "Another site or form lies close, and the other methods might prefer it. In HSE06, r²SCAN, TASK and LAK its carriers are neither clearly free nor clearly bound. In HSE06, r²SCAN, TASK and LAK a band edge isn't well defined."}], "agreement": {"margin": 0.01, "all methods": {"on_each_member's_sign": {"agree": 2, "disagree": 0}, "on_each_pair's_order": {"agree": 1, "disagree": 0}}, "TASK against r²SCAN": {"on_each_member's_sign": {"agree": 2, "disagree": 0}, "on_each_pair's_order": {"agree": 1, "disagree": 0}, "mean_difference": 0.538, "mean_absolute_difference_as_percent_of_the_mean_size": 91.0, "mean_absolute_difference_in_changes_between_members_as_percent_of_their_mean_size": 2.9}, "LAK against r²SCAN": {"on_each_member's_sign": {"agree": 2, "disagree": 0}, "on_each_pair's_order": {"agree": 1, "disagree": 0}, "mean_difference": 0.384, "mean_absolute_difference_as_percent_of_the_mean_size": 64.9, "mean_absolute_difference_in_changes_between_members_as_percent_of_their_mean_size": 1.2}}}, {"quantity": "the change in the gap between the host's band edges, at the undoped lattice, in eV", "methods_and_checks": ["Plane-wave PAW calculations in VASP 6.6.1 (our patched build) of ordered supercells with the undoped lattice, on r²SCAN's structures (with rVV10 in a layered host), with no spin–orbit coupling. Our own script unfolds their bands onto the host's. None of these functionals has the carriers' dynamical screening, which narrows a real doped crystal's gap, and only the hybrid has part of their exchange. The gap's narrowing by carriers missed our check: for Si in β-Ga₂O₃ and Zn in GaAs, HSE06 gave only about 12% of that inferred from measurements, and the meta-GGAs about 5%. For 11 isovalent dopants in tetrahedral hosts and In₂O₃, HSE06's change of gap, with the lattice free, always had the measured sign, and a median error of 0.02 eV, or 18% (15 to 34% in the meta-GGAs). It missed our check on the differences between one host's dopants. The array's shape matters. For 147 dopants in two shapes of cell, scaled to one concentration, r²SCAN's change of gap differed by a median of 0.012 eV (28% of it), and for one in ten by over 0.04 eV, or more than its own size. The edges are the host's own, at Γ and at Γ, and each is the mean of any states that the dopant splits, at one k-point of the cell. Its own states, a split-off one or another valley may lie further into the gap."], "members": [{"member": "1.39% of the Al sites (6.7×10²⁰ cm⁻³)", "note": "It lowers its site's symmetry to the point group m. Another site or form lies close, and the other methods might prefer it. In r²SCAN, TASK and LAK it has a moment. In r²SCAN, TASK and LAK other states lie between the host's edges, so the cell's own gap is narrower.", "r²SCAN": 0.013, "TASK": -0.001, "LAK": 0.006}, {"member": "2.78% of the Al sites (1.3×10²¹ cm⁻³)", "note": "It lowers its site's symmetry to the point group m. Another site or form lies close, and the other methods might prefer it. In HSE06, r²SCAN, TASK and LAK it has a moment. In r²SCAN a band edge isn't well defined. In HSE06, TASK and LAK other states lie between the host's edges, so the cell's own gap is narrower.", "HSE06": 0.011, "TASK": -0.012, "LAK": 0.002}, {"member": "6.25% of the Al sites (3.0×10²¹ cm⁻³)", "note": "Another site or form lies close, and the other methods might prefer it. In HSE06, r²SCAN, TASK and LAK its carriers are neither clearly free nor clearly bound. In HSE06, r²SCAN, TASK and LAK a band edge isn't well defined."}], "agreement": {"margin": 0.01, "all methods": {"on_each_member's_sign": {"agree": 0, "disagree": 1, "too_close_to_tell": 1}, "on_each_pair's_order": {"agree": 0, "disagree": 0, "too_close_to_tell": 1}}, "LAK against TASK": {"on_each_member's_sign": {"agree": 0, "disagree": 0, "too_close_to_tell": 2}, "on_each_pair's_order": {"agree": 0, "disagree": 0, "too_close_to_tell": 1}, "mean_difference": 0.0105, "mean_absolute_difference_as_percent_of_the_mean_size": null, "mean_absolute_difference_in_changes_between_members_as_percent_of_their_mean_size": 63.6}}}, {"quantity": "the change in the gap once the lattice is free, in eV", "methods_and_checks": ["Plane-wave PAW calculations in VASP 6.6.1 (our patched build) of ordered supercells with the undoped lattice, on r²SCAN's structures (with rVV10 in a layered host), with no spin–orbit coupling. Our own script unfolds their bands onto the host's. None of these functionals has the carriers' dynamical screening, which narrows a real doped crystal's gap, and only the hybrid has part of their exchange. The gap's narrowing by carriers missed our check: for Si in β-Ga₂O₃ and Zn in GaAs, HSE06 gave only about 12% of that inferred from measurements, and the meta-GGAs about 5%. For 11 isovalent dopants in tetrahedral hosts and In₂O₃, HSE06's change of gap, with the lattice free, always had the measured sign, and a median error of 0.02 eV, or 18% (15 to 34% in the meta-GGAs). It missed our check on the differences between one host's dopants. The array's shape matters. For 147 dopants in two shapes of cell, scaled to one concentration, r²SCAN's change of gap differed by a median of 0.012 eV (28% of it), and for one in ten by over 0.04 eV, or more than its own size. The edges are the host's own, at Γ and at Γ, and each is the mean of any states that the dopant splits, at one k-point of the cell. Its own states, a split-off one or another valley may lie further into the gap. To that is added the undoped host's change of gap, in r²SCAN, under the strain that would free the doped cell."], "members": [{"member": "1.39% of the Al sites (6.7×10²⁰ cm⁻³)", "note": "It lowers its site's symmetry to the point group m. Another site or form lies close, and the other methods might prefer it. In r²SCAN, TASK and LAK it has a moment. In r²SCAN, TASK and LAK other states lie between the host's edges, so the cell's own gap is narrower.", "r²SCAN": 0.033, "TASK": 0.018, "LAK": 0.026}, {"member": "2.78% of the Al sites (1.3×10²¹ cm⁻³)", "note": "It lowers its site's symmetry to the point group m. Another site or form lies close, and the other methods might prefer it. In HSE06, r²SCAN, TASK and LAK it has a moment. In r²SCAN a band edge isn't well defined. In HSE06, TASK and LAK other states lie between the host's edges, so the cell's own gap is narrower.", "HSE06": 0.049, "TASK": 0.025, "LAK": 0.039}, {"member": "6.25% of the Al sites (3.0×10²¹ cm⁻³)", "note": "Another site or form lies close, and the other methods might prefer it. In HSE06, r²SCAN, TASK and LAK its carriers are neither clearly free nor clearly bound. In HSE06, r²SCAN, TASK and LAK a band edge isn't well defined."}], "agreement": {"margin": 0.01, "all methods": {"on_each_member's_sign": {"agree": 2, "disagree": 0}, "on_each_pair's_order": {"agree": 0, "disagree": 0, "too_close_to_tell": 1}}, "LAK against TASK": {"on_each_member's_sign": {"agree": 2, "disagree": 0}, "on_each_pair's_order": {"agree": 0, "disagree": 0, "too_close_to_tell": 1}, "mean_difference": 0.011, "mean_absolute_difference_as_percent_of_the_mean_size": 51.2, "mean_absolute_difference_in_changes_between_members_as_percent_of_their_mean_size": null}}}, {"quantity": "the lattice's mean linear strain over the dopants' density, in Å³", "methods_and_checks": ["r²SCAN in VASP 6.6.1 (our patched build): the stress of an ordered supercell, relaxed at the undoped lattice, over the host's stiffness. Against measured lattices, for 17 dopants in Si, Ge, diamond, GaAs, GaSb and two oxides, the median error in the strain over the dopants' density was 0.25 Å³, or 9%, with every sign right, which passed our check. In those oxides, Nb's in SrTiO₃ was 1% too large, and Sn's in In₂O₃ 37% too small. It has no layered host."], "members": [{"member": "1.39% of the Al sites (6.7×10²⁰ cm⁻³)", "note": "It lowers its site's symmetry to the point group m. Another site or form lies close, and the other methods might prefer it. In r²SCAN, TASK and LAK it has a moment. In r²SCAN, TASK and LAK other states lie between the host's edges, so the cell's own gap is narrower.", "r²SCAN": -0.44}, {"member": "2.78% of the Al sites (1.3×10²¹ cm⁻³)", "note": "It lowers its site's symmetry to the point group m. Another site or form lies close, and the other methods might prefer it. In HSE06, r²SCAN, TASK and LAK it has a moment. In r²SCAN a band edge isn't well defined. In HSE06, TASK and LAK other states lie between the host's edges, so the cell's own gap is narrower.", "r²SCAN": -0.38}, {"member": "6.25% of the Al sites (3.0×10²¹ cm⁻³)", "note": "Another site or form lies close, and the other methods might prefer it. In HSE06, r²SCAN, TASK and LAK its carriers are neither clearly free nor clearly bound. In HSE06, r²SCAN, TASK and LAK a band edge isn't well defined.", "r²SCAN": -0.05}]}]}